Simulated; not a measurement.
{"formula": "Ba3Se2S", "space_group": "Immm", "property": "Seebeck coefficient against doping and temperature", "of": {"carriers": "electrons"}, "method": {"name": "Boltzmann equation at a constant relaxation time, on r²SCAN's bands with spin–orbit coupling and without rVV10", "program": "The DFT code and BoltzTraP2 26.3.1", "known_error": "In our only tests with gaps over 1 eV in r²SCAN, on three oxides and TiCoSb, whose gaps reach 2.2 eV, it fell short of all 14 measured coefficients, typically by a third."}, "notes": ["BoltzTraP2 interpolated the bands from 319 k-points that symmetry leaves distinct, and misses further points near the edges by about 1 meV.", "Each mass is that of one parabolic band with as many electrons and the same conductivity or Seebeck coefficient.", "The values without an axis are for grains of all orientations side by side.", "While one sign of carrier conducts, the coefficient depends on how the relaxation time changes with energy, and not on its length. The second set of values has scattering in proportion to the density of states, which in doped crystals missed measurements by more, nearly always falling short, and sometimes had the wrong sign.", "The highest power factor is sought among the dopings of 10¹⁷ to 10²¹ per cm³ that give the coefficient the carriers' own sign, and leave the Fermi level within 0.5 eV of the gap.", "Doping only moves the Fermi level in the static crystal's bands, which is crude at 10²¹ per cm³. Phonon drag and polarons are left out, and whether the crystal can be so doped or so heated isn't calculated.", "The remaining notes are on the crystal's structure and ground state.", "The gap in r²SCAN+rVV10 is typically 20 to 30% too narrow, by our tests."], "values": {"net_doping_per_cm3": [1e+18, 1e+19, 1e+20, 1e+21], "seebeck_coefficient_microvolt_per_K": {"300 K": [-500, -304, -128, -32], "600 K": [-589, -391, -201, -63], "900 K": [-641, -443, -250, -92]}, "seebeck_coefficient_with_scattering_by_density_of_states_microvolt_per_K": {"300 K": [-447, -255, -94, -17], "600 K": [-541, -344, -160, -39], "900 K": [-594, -396, -206, -60]}, "seebeck_coefficient_by_axis_microvolt_per_K": {"a": {"300 K": [-502, -306, -129, -32], "600 K": [-592, -394, -204, -64], "900 K": [-644, -446, -253, -92]}, "b": {"300 K": [-496, -301, -128, -31], "600 K": [-589, -392, -203, -61], "900 K": [-642, -444, -251, -90]}, "c": {"300 K": [-501, -305, -127, -33], "600 K": [-586, -388, -197, -64], "900 K": [-636, -438, -245, -93]}}, "conductivity_over_relaxation_time_1e18_per_ohm_m_s": {"300 K": [0.065, 0.65, 6.4, 56], "600 K": [0.063, 0.63, 6.2, 56], "900 K": [0.061, 0.61, 6.0, 56]}, "conductivity_over_relaxation_time_by_axis_1e18_per_ohm_m_s": {"a": {"300 K": [0.064, 0.64, 6.4, 59], "600 K": [0.063, 0.63, 6.3, 59], "900 K": [0.062, 0.62, 6.2, 59]}, "b": {"300 K": [0.068, 0.68, 6.6, 60], "600 K": [0.065, 0.65, 6.4, 60], "900 K": [0.064, 0.64, 6.3, 59]}, "c": {"300 K": [0.063, 0.63, 6.2, 49], "600 K": [0.061, 0.6, 5.9, 50], "900 K": [0.058, 0.57, 5.6, 50]}}, "fermi_level_above_the_conduction_band_bottom_eV": {"300 K": [-0.08, -0.02, 0.07, 0.33], "600 K": [-0.22, -0.1, 0.04, 0.33], "900 K": [-0.39, -0.21, -0.01, 0.31]}, "conductivity_mass_in_electron_masses": {"300 K": [0.43, 0.43, 0.44, 0.5], "600 K": [0.45, 0.45, 0.45, 0.5], "900 K": [0.46, 0.46, 0.47, 0.5]}, "seebeck_mass_in_electron_masses": {"300 K": [1.1, 1.1, 1.1, 1.1], "600 K": [1.0, 1.0, 1.0, 1.1], "900 K": [1.0, 1.0, 1.0, 1.1]}, "highest_power_factor_over_relaxation_time_1e10_W_per_m_K2_s": {"300 K": 10, "600 K": 28, "900 K": 49}, "doping_at_that_power_factor_per_cm3": {"300 K": 1e+20, "600 K": 2e+20, "900 K": 5e+20}, "seebeck_coefficient_at_that_power_factor_microvolt_per_K": {"300 K": -131, "600 K": -142, "900 K": -135}, "gap_of_these_bands_eV": 2.28}, "structure": {"cell": {"a": 4.618, "b": 6.543, "c": 13.868}, "sites": [["Ba", "2a", 0, 0, 0], ["Ba", "4i", 0, 0, 0.3387], ["Se", "4j", 0.5, 0, 0.1677], ["S", "2d", 0.5, 0, 0.5]], "relaxed_in": "r²SCAN+rVV10", "starting_structure": "a calculated one from the Alexandria database"}, "ground_state": {"method": "r²SCAN+rVV10", "program": "dft", "energy_above_hull_meV_per_atom": 6, "magnetic_order": "none"}, "notes_on_the_results": {"notes": ["The bands have a gap of 2.28 eV, against a gap of 2.39 eV without spin–orbit coupling.", "Within 0.3 eV of their bottom, the conduction bands have minima at the zone-boundary point k = (0.5, 0, 0.5) (2 valleys), at the zone-boundary point k = (0, 0, 1) (one valley, 0.01 eV higher) and at a point near k = (0.4, 0, 1) (2 valleys, 0.29 eV higher). Here k is in the reciprocal axes of the conventional cell. Valleys with a barrier of under 15 meV between them count as one."]}, "run_times": {"this_property": ["r²SCAN single point, 2 runs (6 atoms): 7 s (48 k-points) and 9 s (200 k-points) on 4 vCPUs (AMD EPYC).", "r²SCAN single point with band energies, 3 runs (6 atoms, 48 k-points): from 8 s (bands at 21 k-points) to 12 s (bands at 78 k-points) on 4 vCPUs (AMD EPYC), summing to 29 s.", "r²SCAN+SOC single point with band energies, 3 runs (6 atoms, 48 k-points): from 13 s (bands at 40 k-points) to 41 s (bands at 161 k-points) on 16 vCPUs, summing to 67 s.", "BoltzTraP2, band interpolation and Boltzmann transport (6 atoms, 11 bands, 319 irreducible k-points): 5 s on 4 vCPUs (Intel Xeon).", "BoltzTraP2, band interpolation and search for valleys (6 atoms, 11 bands, 319 irreducible k-points): 3 s on 4 vCPUs (Intel Xeon).", "Together these used 21 vCPU-minutes."]}}